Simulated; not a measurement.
{"material": "amorphous Si₅₉Y₃₀Sr₁₁ oxide", "family": "silicate glasses and oxynitrides", "design": {"base": "Si", "second": "Y", "second_percent": 30, "third": "Sr", "third_percent": 11, "fourth": null, "fourth_percent": 0, "nitrogen": 0}, "nominal_atomic_percent": {"O": 63.5, "Si": 21.53, "Sr": 4.01, "Y": 10.95}, "method": "One cell of this glass, which learned potentials quenched from the melt and DFT then relaxed. One cell's values scatter about the glass's. Springs kept the hot anions from pairing. So fast a quench leaves more disorder than a real glass has, and the composition may really crystallise or unmix. VASP then calculated the cells in r²SCAN+rVV10 at one k-point, without spin. A cell counts as relaxed if no force is over 0.15 eV/Å. A learned potential proposes how the ions follow a strain or a field, and directions in which it slides are pinned. That can leave one cell's modulus a fifth too high. The moduli are Voigt's averages, an upper bound. Neighbours are counted within 1.32 times the cation's usual distance to its three nearest anions, and their means are over the cations. The mean bond length averages each kind of bond's median. The formation energy is from the elements' crystals and molecules, whose runs had their own cutoff and k-meshes, with no correction. The electrons' responses are plain r²SCAN's. The spectrum is of independent electrons on a finer mesh, with the empty bands raised by HSE06's shift. Tauc's line is fitted where α is 30,000 to 200,000 per cm, and no gap is given where it ends well below the cells' lowest transitions. The index is at 633 nm, from ε∞ in a finite field, with that spectrum's dispersion.", "check_against_measurements": {"summary": "Against measurements on dense films and bulk glasses of oxides and oxynitrides, this method's mean error, and its root-mean-square error in a change, were: density 1% low and 5% (45 cases); Young's modulus 18% low and 21% (29 cases); index 1% high and 3% (34 cases); dielectric constant κ 3% low and 37% (76 cases); Tauc gap 13% low and 23% (31 cases, and 1 with no value). Over amorphous materials of all sorts, they were 1% high and 2% for 50 bond lengths, and 1% high and 13% for 53 coordination numbers. No formation energy or thermal conductivity was compared.", "properties": {"density": {"bar": "met", "least_change_taken_as_resolved": "12%"}, "Young's modulus": {"bar": "missed, with an error in a change of 21% (23% among films), against a bar of 11% and 64% for predicting no change", "least_change_taken_as_resolved": "26%"}, "refractive index": {"bar": "missed, with an error in a change of 4.1% among films, against a bar of 3.5% and 19% for predicting no change", "least_change_taken_as_resolved": "7%"}, "dielectric constant κ": {"bar": "missed, with an error in a change of 37% (45% among films), against a bar of 15% and 90% for predicting no change", "least_change_taken_as_resolved": "45%"}, "Tauc gap": {"bar": "missed, with an error in a change of 23%, against a bar of 9% and 39% for predicting no change", "least_change_taken_as_resolved": "26%"}, "mean bond length": {"bar": "missed, with an error in a change of 2.7% among films, against a bar of 2% and 22% for predicting no change", "least_change_taken_as_resolved": "4%"}, "mean coordination number": {"bar": "missed, with an error in a change of 13% (15% among films), against a bar of 10% and 69% for predicting no change", "least_change_taken_as_resolved": "17%"}}}, "atoms_in_the_cell": {"O": 61, "Si": 21, "Sr": 4, "Y": 10}, "density_g_per_cm3": 3.523, "youngs_modulus_gpa": 83.737, "mean_coordination": 5.057, "mean_bond_length_angstrom": 2.038, "formation_energy_ev_per_atom": -3.275, "bulk_modulus_gpa": 68.101, "shear_modulus_gpa": 32.329, "failures": [], "structure_from_the_learned_potential": {"cubic_cell_side_angstrom": 11.122, "positions_angstrom": {"O": [[1.595, 3.301, 6.838], [6.028, 0.551, 2.779], [6.093, 3.298, 2.952], [0.498, 8.178, 3.389], [8.247, 6.211, 7.407], [9.605, 0.967, 1.96], [3.797, 3.764, 8.872], [4.012, 0.958, 8.106], [7.555, 10.871, 4.734], [2.812, 1.577, 2.353], [5.328, 3.502, 6.948], [2.185, 4.74, 2.187], [7.464, 9.026, 2.845], [10.76, 0.982, 10.678], [8.978, 4.669, 9.37], [9.633, 6.513, 4.151], [2.875, 3.542, 4.686], [7.633, 2.248, 7.095], [0.98, 10.953, 1.579], [9.788, 1.457, 5.776], [9.501, 9.204, 4.569], [3.348, 0.699, 10.493], [7.115, 5.676, 2.808], [9.062, 7.531, 1.349], [2.898, 10.357, 3.254], [6.418, 7.387, 1.009], [1.39, 1.003, 8.641], [0.406, 3.274, 9.644], [1.683, 7.49, 7.937], [2.365, 7.234, 1.464], [0.727, 0.799, 3.978], [0.229, 3.956, 4.461], [9.921, 1.521, 8.355], [0.116, 5.963, 1.089], [10.899, 5.848, 7.829], [6.534, 0.077, 9.722], [3.105, 8.601, 5.293], [9.61, 3.852, 6.981], [7.557, 5.073, 0.383], [1.62, 5.721, 5.928], [11.103, 7.85, 5.937], [1.316, 8.363, 10.379], [6.371, 8.631, 9.06], [6.32, 4.17, 9.259], [2.604, 9.84, 8.684], [10.077, 9.883, 0.498], [7.512, 9.483, 0.181], [4.95, 6.064, 7.933], [11.064, 9.546, 8.319], [5.222, 2.045, 0.763], [4.929, 5.235, 1.061], [7.714, 2.585, 10.628], [2.646, 0.125, 5.722], [4.853, 5.273, 4.051], [4.974, 10.431, 4.865], [2.267, 5.47, 10.663], [8.872, 3.434, 2.606], [7.09, 8.361, 5.441], [7.127, 4.134, 5.163], [4.88, 9.582, 0.031], [5.796, 1.719, 5.255]], "Si": [[6.215, 9.707, 10.263], [1.739, 5.763, 1.045], [6.38, 5.795, 1.305], [9.362, 5.193, 7.867], [7.869, 9.278, 4.406], [1.799, 0.434, 2.879], [6.289, 4.646, 3.818], [10.601, 0.181, 0.982], [10.439, 7.843, 4.406], [9.287, 2.277, 7.037], [2.845, 0.292, 9.026], [0.126, 1.76, 9.353], [7.704, 8.377, 1.375], [3.383, 10.078, 4.872], [5.066, 4.526, 8.253], [1.509, 4.084, 5.39], [0.737, 6.773, 6.835], [7.7, 4.116, 10.182], [6.096, 0.331, 4.36], [1.281, 8.855, 8.873], [6.573, 2.916, 6.071]], "Sr": [[2.893, 6.78, 3.831], [9.085, 10.415, 9.511], [0.243, 10.577, 6.054], [3.872, 7.39, 10.664]], "Y": [[6.537, 7.445, 7.255], [9.451, 5.487, 2.302], [1.728, 4.604, 8.811], [0.244, 8.243, 1.18], [7.415, 2.074, 1.668], [3.92, 3.555, 2.417], [4.284, 0.172, 1.328], [3.389, 2.065, 6.33], [5.333, 1.902, 9.783], [10.236, 2.258, 3.792]]}}, "structure_relaxed_by_dft": {"cubic_cell_side_angstrom": 10.976, "positions_angstrom": {"O": [[1.4, 3.149, 6.495], [6.193, 0.864, 2.588], [5.807, 3.541, 3.205], [0.421, 7.547, 3.284], [7.486, 5.995, 7.124], [9.542, 1.039, 1.822], [3.555, 3.482, 8.435], [4.146, 0.86, 7.9], [7.572, 10.883, 4.544], [3.036, 1.111, 2.529], [5.314, 3.503, 6.802], [1.987, 4.12, 1.737], [7.416, 9.098, 2.602], [10.909, 0.888, 10.524], [8.52, 5.053, 9.309], [9.433, 6.517, 4.633], [2.867, 3.892, 4.543], [7.523, 2.104, 7.179], [0.962, 10.618, 1.685], [9.664, 1.623, 5.717], [9.503, 9.225, 4.284], [3.433, 0.598, 10.296], [7.154, 5.666, 2.991], [9.018, 7.323, 1.486], [2.546, 9.703, 3.535], [6.38, 7.197, 1.064], [1.538, 1.022, 8.4], [0.459, 3.284, 9.419], [1.523, 7.277, 7.958], [2.315, 6.82, 1.479], [0.825, 0.817, 4.018], [0.168, 4.08, 4.153], [9.915, 1.454, 8.239], [0.052, 5.742, 0.94], [10.212, 6.233, 7.604], [6.412, 10.954, 9.744], [3.834, 8.355, 5.476], [9.38, 3.916, 7.142], [7.089, 4.705, 0.584], [1.327, 5.664, 5.984], [0.227, 8.123, 5.825], [1.496, 8.325, 10.343], [5.876, 8.452, 8.703], [5.928, 4.235, 9.229], [2.634, 9.647, 8.44], [9.914, 9.705, 0.476], [7.505, 8.967, 10.81], [4.351, 5.961, 7.851], [10.946, 9.424, 8.31], [5.105, 2.222, 0.676], [4.683, 5.372, 1.666], [7.6, 2.61, 10.244], [2.854, 0.033, 5.728], [5.348, 5.75, 4.895], [4.934, 10.361, 4.201], [2.258, 5.344, 10.339], [8.803, 3.502, 2.633], [7.075, 8.425, 5.243], [7.333, 3.875, 5.162], [4.889, 9.273, 0.13], [5.718, 1.642, 5.23]], "Si": [[6.077, 9.371, 10.0], [1.653, 5.428, 0.88], [6.24, 5.696, 1.604], [8.808, 5.361, 7.699], [7.856, 9.29, 4.18], [1.83, 0.124, 2.995], [6.353, 4.763, 4.137], [10.529, 0.122, 0.95], [10.325, 7.811, 4.439], [9.173, 2.328, 7.053], [2.955, 0.22, 8.809], [0.279, 1.744, 9.208], [7.689, 8.187, 1.268], [3.549, 9.81, 4.886], [4.796, 4.471, 8.061], [1.384, 4.147, 5.198], [0.486, 6.849, 6.775], [7.383, 4.191, 10.029], [6.116, 0.461, 4.132], [1.315, 8.72, 8.821], [6.567, 2.786, 6.056]], "Sr": [[3.142, 6.63, 3.762], [8.948, 10.275, 9.331], [0.36, 10.728, 6.213], [3.851, 7.174, 10.484]], "Y": [[5.787, 7.351, 6.589], [9.651, 5.47, 2.719], [1.678, 4.668, 8.456], [0.266, 8.002, 1.139], [7.346, 2.424, 1.541], [3.818, 3.29, 2.285], [4.514, 0.131, 1.208], [3.359, 2.118, 6.278], [5.36, 1.857, 9.531], [10.113, 2.18, 3.684]]}}, "run_times": ["melt and quench on the learned potential PET-MAD-S 1.6 (with VASP's single points, to correct its pressure), 6 runs (96 to 104 atoms): 5,814 to 6,906 s each on 4 vCPUs (AMD EPYC).", "r²SCAN+rVV10 relaxation in VASP, 6 runs (96 to 104 atoms): 322 to 1,867 s each on 16 vCPUs (AMD EPYC, Intel Xeon).", "r²SCAN response to a field in VASP, 4 runs (96 to 104 atoms): 1,072 to 1,820 s each on 16 vCPUs (AMD EPYC, Intel Xeon).", "r²SCAN+rVV10 force constants in VASP, 4 runs (96 to 104 atoms): 803 to 1,236 s each on 16 vCPUs (AMD EPYC).", "r²SCAN+rVV10 elastic constants in VASP, 6 runs (96 to 104 atoms): 657 to 1,589 s each on 16 vCPUs (AMD EPYC, Intel Xeon).", "HSE06 levels in VASP, 4 runs (96 to 104 atoms): 234 to 418 s each on 16 vCPUs (AMD EPYC).", "r²SCAN optical spectrum in VASP, 4 runs (96 to 104 atoms): 538 to 1,116 s each on 16 vCPUs (AMD EPYC, Intel Xeon)."]}